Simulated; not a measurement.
{"formula": "La5Ir3", "space_group": "P4/ncc", "property": "orbital make-up of the electronic states", "method": {"name": "r²SCAN, with Löwdin's projections of the states", "program": "our DFT code", "known_error": "In our tests on 61 crystals, our DFT code and VASP agreed within 0.05 eV on a centre and 1 point on a share nine times in ten, but another choice of orbitals often changes a share by 10 to 60% of itself, and typically moves a centre by 0.1 eV, or by 0.3 for an early metal's d and 0.7 for a metal's p."}, "notes": ["Our DFT code projects the states on free atoms' orbitals, made orthogonal by Löwdin's method, and our own script averages over energy, so counts and shares are approximate.", "A shell's centre is the mean energy of the middle 80% of its filled states, over all its element's atoms, and its marks are the means around their 10% and 90% points. Its count includes its share of the bonds, so a formally empty shell has one too.", "Energies are from the Fermi level, and states are counted down to −12 eV, or −17 for La 5d. A shell may have gaps between its marks, so its centre is a mean and needn't be a level. Weight in a distant band can pull a mark far out, and the centre too.", "Densities of states are of both spins, and are converged to about 5%, except beside narrow peaks and in dips. Those at the Fermi level are averaged over about 0.1 eV, so beside a steep edge they take in its tail.", "The rest of the states lies in shells that aren't named, such as most elements' outer s, or in no orbital, as between the atoms. Most metals' empty p shells aren't projected on, so their neighbours' counts and shares take in part of that weight.", "The d shell of La is wide enough to take in part of the neighbours' states, so its weight in the filled states and at the Fermi level can be too high.", "The f shell of La is empty in the free atom, so its count is mixed in from other states, and its weight in the filled states and at the Fermi level depends much on the projection.", "These states are calculated without spin–orbit coupling, which would split Ir 5d."], "caution": "The crystal's structure or ground state is in some doubt; see the notes after the results.", "structure": {"origin_choice": 2, "cell": {"a": 11.438, "c": 6.636}, "sites": [["La", "4b", 0.75, 0.25, 0], ["La", "16g", 0.0436, 0.157, 0.0994], ["Ir", "4c", 0.25, 0.25, 0.3635], ["Ir", "8f", 0.0964, 0.9036, 0.25]], "relaxed_in": "r²SCAN", "starting_structure": "a calculated one from the Materials Project"}, "values": {"filled_shells": {"La 5d": {"electrons_per_atom": 2.2, "centre_eV": -2.25, "lower_mark_eV": -3.8, "upper_mark_eV": -0.3}, "La 4f": {"electrons_per_atom": 0.2, "centre_eV": -2.06, "lower_mark_eV": -3.2, "upper_mark_eV": -0.3}, "Ir 5d": {"electrons_per_atom": 8.0, "centre_eV": -2.55, "lower_mark_eV": -3.3, "upper_mark_eV": -1.9}}, "states_at_the_fermi_level_per_eV_per_atom": 0.82, "mean_states_per_eV_per_atom_in_ranges_from_the_fermi_level": {"−1.5 to 0 eV": 0.54, "−0.3 to 0 eV": 0.72, "0 to 0.3 eV": 0.85, "0 to 1.5 eV": 0.98}, "shares_at_the_fermi_level_percent": {"La 5d": 66, "Ir 5d": 12, "La 4f": 7, "the rest": 15}, "states_at_the_fermi_level_per_eV_per_atom_of_its_element": {"La 5d": 0.87, "La 4f": 0.089, "Ir 5d": 0.25}}, "ground_state": {"method": "r²SCAN", "program": "our DFT code", "energy_above_hull_meV_per_atom": 0, "magnetic_order": "none"}, "notes_on_the_results": {"notes": ["Within 1.5 eV of the Fermi level the density of states, per eV and atom and averaged over about 0.1 eV, is highest (1.50) at the upper end of that range. Within 1.5 eV of the Fermi level it is lowest (0.077) at the lower end of that range.", "The remaining notes are on the crystal's structure and ground state.", "Learned potentials relaxed some other structures of this formula and put them higher, and DFT didn't calculate them, so one may still be lower."]}, "run_times": {"this_property": ["Our DFT code, r²SCAN single point with density of states (32 atoms, 54 k-points, 360-point k-mesh for the density of states): 3.6 min on 16 vCPUs (AMD EPYC)."]}}